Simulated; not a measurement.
{"formula": "V5Fe3", "space_group": "P4/mmm", "property": "orbital make-up of the electronic states", "method": {"name": "r²SCAN, with Löwdin's projections of the states", "program": "our DFT code", "known_error": "In our tests on 61 crystals, our DFT code and VASP agreed within 0.05 eV on a centre and 1 point on a share nine times in ten, but another choice of orbitals often changes a share by 10 to 60% of itself, and typically moves a centre by 0.1 eV, or by 0.3 for an early metal's d and 0.7 for a metal's p."}, "notes": ["Our DFT code projects the states on free atoms' orbitals, made orthogonal by Löwdin's method, and our own script averages over energy, so counts and shares are approximate.", "A shell's centre is the mean energy of the middle 80% of its filled states, over all its element's atoms, and its marks are the means around their 10% and 90% points. Its count includes its share of the bonds, so a formally empty shell has one too.", "Energies are from the Fermi level, and states are counted down to −12 eV, or −17 for V 3d. A shell may have gaps between its marks, so its centre is a mean and needn't be a level. Weight in a distant band can pull a mark far out, and the centre too.", "Densities of states are of both spins, and are converged to about 5%, except beside narrow peaks and in dips. Those at the Fermi level are averaged over about 0.1 eV, so beside a steep edge they take in its tail.", "The rest of the states lies in shells that aren't named, such as most elements' outer s, or in no orbital, as between the atoms. Most metals' empty p shells aren't projected on, so their neighbours' counts and shares take in part of that weight.", "The remaining notes are on the crystal's structure and ground state.", "r²SCAN puts the magnetic metals Cr, Fe and Co too low in energy beside many of their compounds, so one that has been made can seem unstable, most of all where that element is among its competing phases.", "r²SCAN can give a metal moments that are too large, or that the real one lacks, and can choose the wrong order."], "structure": {"cell": {"a": 2.961, "c": 11.669}, "sites": [["V", "1a", 0, 0, 0], ["V", "2g", 0, 0, 0.248], ["V", "2h", 0.5, 0.5, 0.3762], ["Fe", "1b", 0, 0, 0.5], ["Fe", "2h", 0.5, 0.5, 0.1246]], "relaxed_in": "r²SCAN", "starting_structure": "a calculated one from the Alexandria database"}, "values": {"filled_shells": {"V 3d": {"electrons_per_atom": 4.0, "centre_eV": -2.0, "lower_mark_eV": -3.9, "upper_mark_eV": -0.6}, "Fe 3d": {"electrons_per_atom": 6.7, "centre_eV": -2.97, "lower_mark_eV": -4.3, "upper_mark_eV": -1.2}}, "states_at_the_fermi_level_per_eV_per_atom": 0.74, "mean_states_per_eV_per_atom_in_ranges_from_the_fermi_level": {"−1.5 to 0 eV": 1.04, "−0.3 to 0 eV": 0.64, "0 to 0.3 eV": 0.79, "0 to 1.5 eV": 1.23}, "shares_at_the_fermi_level_percent": {"V 3d": 69, "Fe 3d": 16, "the rest": 15}, "states_at_the_fermi_level_per_eV_per_atom_of_its_element": {"V 3d": 0.82, "Fe 3d": 0.32}}, "ground_state": {"method": "r²SCAN", "program": "our DFT code", "energy_above_hull_meV_per_atom": 19, "magnetic_order": "ferrimagnetic"}, "notes_on_the_results": {"notes": ["Within 1.5 eV of the Fermi level the density of states, per eV and atom and averaged over about 0.1 eV, is highest (1.71) at −1.35 eV. Within 1.5 eV of the Fermi level it is lowest (0.53) at −0.45 eV."]}, "run_times": {"this_property": ["Our DFT code, r²SCAN single point with density of states (8 atoms, 432 k-points, 2,904-point k-mesh for the density of states, spin-polarised): 32 s on 16 vCPUs (AMD EPYC)."]}}